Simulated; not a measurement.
{"formula": "ScCu2Al", "space_group": "Fm-3m", "property": "relaxed structure and formation energy", "method": {"name": "r²SCAN", "program": "dft", "known_error": "On alloys and other crystals with few anions or none in our tests, it missed measured formation enthalpies by 0.05 eV per atom and volumes by 1.5% on average."}, "notes": ["A learned potential took the relaxation's first steps, and DFT finished it. No distortion of lower symmetry was looked for, except any that an order of spins or orbitals brings, so the crystal may be unstable against one.", "The hull is built from a list of measured and predicted phases of these elements, in the same method. Most of those were relaxed by a learned potential and then loosely by DFT, which in a few left the potential's cell as it was.", "In our tests the cohesive energies of 22 transition metals missed by 0.4 eV per atom on average, and a compound carries its elements' errors in proportion.", "The states at the Fermi level are averaged over about 0.1 eV.", "The formation energy is relative to hcp Sc (ferromagnetic in r²SCAN, unlike the real metal; the moments lower it by about 40 meV per atom), fcc Cu and fcc Al.", "Our list of phases has no other structure of this formula, so none was compared."], "values": {"formation_energy_eV_per_atom": -0.435, "energy_above_hull_meV_per_atom": 0, "cohesive_energy_eV_per_atom": 4.29, "band_gap_eV": 0.0, "states_at_fermi_level_per_eV_per_atom": 0.37, "unenhanced_sommerfeld_coefficient_mJ_per_K2_per_mol_of_atoms": 0.86, "density_g_per_cm3": 5.66, "volume_Å3_per_atom": 14.6, "magnetic_order": "none", "dimensions_of_bonding": 3, "is_polar": false, "nearest_neighbours_Å": {"Cu–Al": 2.67, "Sc–Cu": 2.67}, "neighbours": {"Sc": "8 Cu at 2.67 Å and 6 Al at 3.08 Å", "Cu": "4 Sc at 2.67 Å, 4 Al at 2.67 Å and 6 Cu at 3.08 Å", "Al": "8 Cu at 2.67 Å and 6 Sc at 3.08 Å"}, "lowest_mixture_of_other_formulas": [{"formula": "Sc6Cu16Al7", "space_group": "Fm-3m", "share_of_atoms": 0.659, "formation_energy_eV_per_atom": -0.403, "structure_is_by_analogy": true}, {"formula": "ScCuAl", "space_group": "P-62m", "share_of_atoms": 0.204, "formation_energy_eV_per_atom": -0.493, "structure_is_by_analogy": true}, {"formula": "Sc2Cu3Al", "space_group": "P6_3/mmc", "share_of_atoms": 0.136, "formation_energy_eV_per_atom": -0.377, "structure_is_from": "Alexandria"}], "energy_above_that_mixture_meV_per_atom": -17}, "structure": {"cell": {"a": 6.159}, "sites": [["Sc", "4a", 0, 0, 0], ["Cu", "8c", 0.25, 0.25, 0.25], ["Al", "4b", 0.5, 0.5, 0.5]], "relaxed_in": "r²SCAN", "before_relaxation": {"source": "a calculated one from the Materials Project", "space_group": "Fm-3m", "cell": {"a": 6.162}, "sites": [["Sc", "4a", 0, 0, 0], ["Cu", "8c", 0.25, 0.25, 0.25], ["Al", "4b", 0.5, 0.5, 0.5]]}}, "notes_on_the_results": {"notes": ["The relaxed crystal is itself among the listed phases, one from the Materials Project, and the Materials Project or the COD lists a sample in its space group.", "No lower state came from starting with parallel spins."]}, "run_times": {"relaxation_and_ground_state": ["r²SCAN single point, 4 runs (4 atoms): from 1 s (8×8×8 k-mesh, light settings) to 6 s (8×8×8 k-mesh, spin-polarised, light settings) on 4 vCPUs, summing to 15 s.", "r²SCAN relaxation, 2 runs (4 atoms, 3 steps): 9 s (9×9×9 k-mesh) and 11 s (15×15×15 k-mesh) on 4 vCPUs.", "r²SCAN single point with band energies (4 atoms, 9×9×9 k-mesh, bands at 132 k-points): 4 s on 4 vCPUs (AMD EPYC).", "Together these used 2.6 vCPU-minutes."]}}